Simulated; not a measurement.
{"formula": "Cs2SrCaAs2", "space_group": "P-4m2", "property": "orbital make-up of the electronic states", "method": {"name": "r²SCAN+rVV10, with Löwdin's projections of the states", "program": "our DFT code", "known_error": "In our tests on 61 crystals, our DFT code and VASP agreed within 0.05 eV on a centre and 1 point on a share nine times in ten, but another choice of orbitals often changes a share by 10 to 60% of itself, and typically moves a centre by 0.1 eV, or by 0.3 for an early metal's d and 0.7 for a metal's p."}, "notes": ["Our DFT code projects the states on free atoms' orbitals, made orthogonal by Löwdin's method, and our own script averages over energy, so counts and shares are approximate.", "A shell's centre is the mean energy of the middle 80% of its filled states, over all its element's atoms, and its marks are the means around their 10% and 90% points. Its count includes its share of the bonds, so a formally empty shell has one too.", "Energies are from the valence-band top, and states are counted down to −17 eV. A shell may have gaps between its marks, so its centre is a mean and needn't be a level. Weight in a distant band can pull a mark far out, and the centre too.", "The shares of the highest filled and the lowest empty state are means over any states that are degenerate with them. Those within 0.3 eV can differ, since a flatter band nearby can outweigh that state.", "The empty d shells of Sr and Ca are projected on for the shares, and not for the counts.", "The empty d shell of Cs isn't projected on, so the other atoms' shares take in part of that weight.", "The d shells of Sr and Ca are wide enough to take in part of the neighbours' states, so their weight in the filled states can be too high.", "These states are calculated without spin–orbit coupling, which would split Cs 5p.", "The remaining notes are on the crystal's structure and ground state.", "The gap in r²SCAN+rVV10 is typically 20 to 30% too narrow, by our tests."], "caution": "Some of these results are doubtful; see the notes after them.", "values": {"filled_shells": {"Cs 5p": {"electrons_per_atom": 6.0, "centre_eV": -9.34, "lower_mark_eV": -9.7, "upper_mark_eV": -8.9}, "As 4s": {"electrons_per_atom": 1.8, "centre_eV": -8.58, "lower_mark_eV": -9.5, "upper_mark_eV": -8.4}, "As 4p": {"electrons_per_atom": 4.9, "centre_eV": -0.55, "lower_mark_eV": -1.3, "upper_mark_eV": -0.2}}, "shares_within_0.3_eV_of_the_valence_band_top_percent": {"As 4p": 81, "Sr 4d": 8, "Ca 3d": 5, "the rest": 7}, "shares_within_0.3_eV_of_the_conduction_band_bottom_percent": {"Ca 3d": 10, "As 4s": 8, "Sr 4d": 8, "As 4p": 2, "the rest": 72}, "shares_of_the_highest_filled_state_percent": {"As 4p": 93, "the rest": 7}, "shares_of_the_lowest_empty_state_percent": {"As 4s": 20, "Ca 3d": 5, "Sr 4d": 2, "the rest": 73}}, "structure": {"cell": {"a": 5.291, "c": 8.228}, "sites": [["Cs", "2g", 0, 0.5, 0.3762], ["Sr", "1a", 0, 0, 0], ["Ca", "1b", 0.5, 0.5, 0], ["As", "2g", 0, 0.5, 0.8169]], "relaxed_in": "r²SCAN+rVV10", "starting_structure": "a calculated one from the Open Quantum Materials Database"}, "ground_state": {"method": "r²SCAN+rVV10", "program": "our DFT code", "energy_above_hull_meV_per_atom": 12, "magnetic_order": "none"}, "notes_on_the_results": {"notes": ["The highest energy at which Cs 5p holds most of the states is −9.08 eV, and the next band begins 0.10 eV above that.", "The rest of the states lies in shells that aren't named, such as most elements' outer s, or in no orbital, as between the atoms. At the conduction-band bottom it is so large that the named shells are a poor description. Most metals' empty p shells aren't projected on, so their neighbours' counts and shares take in part of that weight."]}, "run_times": {"this_property": ["Our DFT code, r²SCAN+rVV10 single point with density of states, 2 runs (6 atoms, 75 k-points, 847-point k-mesh for the density of states): 20 to 22 s each on 16 vCPUs (Intel Xeon).", "Of these, the runs added for the analysis of the shells (methods run: r²SCAN+rVV10) used 5.9 vCPU-minutes.", "Of these, the runs added for the analysis of the band edges (methods run: r²SCAN+rVV10) used 5.3 vCPU-minutes.", "A calculation may also rest on runs that weren't added for it."]}}